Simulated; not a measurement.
{"formula": "Na2ScInSi4O12", "space_group": "C2", "property": "effective masses", "method": {"name": "r²SCAN without spin–orbit coupling or phonons, as the bare bands' conductivity masses, averaged over each edge's carriers at 300 K", "program": "The DFT code and BoltzTraP2 26.3.1", "known_error": "We have no test on bands as narrow as its holes', whose masses depend strongly on the functional, and whose real carriers often hop as small polarons, while in our tests the electrons' masses of 12 semiconductors were 8% off HSE06's."}, "notes": ["A carrier's mass is the harmonic mean over directions.", "The distance to the next band is the least at one k-point, among the states within 0.1 eV of the edge.", "Coordinates of k are in the reciprocal axes of the conventional cell.", "The remaining notes are on the crystal's structure and ground state.", "The gap in r²SCAN is typically 20 to 30% too narrow, by our tests."], "structure": {"cell": {"a": 9.902, "b": 9.09, "c": 5.367, "beta": 107.36}, "sites": [["Na", "2a", 0, 0, 0], ["Na", "2b", 0, 0.3958, 0.5], ["Sc", "2a", 0, 0.5921, 0], ["In", "2b", 0, 0.8019, 0.5], ["Si", "4c", 0.2086, 0.1119, 0.5027], ["Si", "4c", 0.2081, 0.2856, 0.0015], ["O", "4c", 0.119, 0.6176, 0.3952], ["O", "4c", 0.12, 0.7777, 0.9053], ["O", "4c", 0.1386, 0.4453, 0.9386], ["O", "4c", 0.1442, 0.9516, 0.4319], ["O", "4c", 0.149, 0.1897, 0.7276], ["O", "4c", 0.1514, 0.2083, 0.2297]], "relaxed_in": "r²SCAN", "starting_structure": "a calculated one from the Materials Project"}, "values": {"electron_mass_mₑ": 0.52, "electron_masses_by_direction_mₑ": {"at 2° from [10−1]": 0.51, "across that direction": 0.52}, "electron_density_of_states_mass_mₑ": 0.51, "effective_density_of_conduction_states_at_300_K_per_cm3": 9e+18, "conduction_bottom_at": "Γ", "distance_to_the_next_conduction_band_eV": 0.7, "hole_mass_mₑ": 5.3, "hole_masses_by_direction_mₑ": {"at 12° from c": 3.4, "along b": 5.8, "at 12° from the normal to the bc plane": 9.8}, "hole_density_of_states_mass_mₑ": 7.1, "effective_density_of_valence_states_at_300_K_per_cm3": 4.8e+20, "valence_top_at": "near k = (0, 0.58, 0)", "distance_to_the_next_valence_band_eV": 0.04}, "ground_state": {"method": "r²SCAN", "program": "dft", "energy_above_hull_meV_per_atom": 2, "magnetic_order": "none"}, "run_times": {"this_property": ["r²SCAN single point with band energies, 5 runs (20 atoms, 45 k-points): from 8 s (bands at 76 k-points) to 39 s (bands at 320 k-points) on 16 vCPUs, summing to 2.0 min.", "r²SCAN single point with band energies (20 atoms, 45 k-points, bands at 1 k-point): 17 s on 4 vCPUs (Intel Xeon).", "BoltzTraP2, band interpolation and Boltzmann transport (20 atoms, 6 bands, 488 irreducible k-points): 6 s on 4 vCPUs (AMD EPYC).", "Together these used 34 vCPU-minutes."]}}